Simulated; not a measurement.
{"material": "Hg₀.₅Zn₀.₅S/GaAs on GaAs(110)", "family": "junctions between semiconductors of different families", "design": {"substrate": "GaAs", "face": "110", "first": "Hg0.5Zn0.5S", "second": "GaAs"}, "junction": "Hg₀.₅Zn₀.₅S/GaAs on GaAs(110)", "substrate": "GaAs", "face": "110", "method": "VASP. Each layer is strained to the substrate's lattice and relaxed in r²SCAN+rVV10. Its band edges are HSE06's, plus the shift that spin–orbit coupling gives the valence edge in r²SCAN. A superlattice of the two, relaxed in r²SCAN, lines them up. An alloy's conduction edge is the centre of its lowest unfolded valley. Its valence edge comes from the centre of its cell's three top levels, split again by the standard three-band formula, with its parents' calculated splitting under this strain and the cell's own strength of spin–orbit coupling.", "check_against_measurements": {"summary": "Against 14 measured junctions between families, the barrier for holes missed by 0.38 eV on average and by up to 0.75. Ten have germanium or its tin alloy as one side, six of them from one laboratory, and all ten steps came out too large in size. Only two join a III–V to a II–VI, and both came out about 0.2 eV too small. The other two, with silicon and copper chloride, came out 0.6 eV too small, and silicon-rich layers were left out of these rules after that was seen. Ten were measured on (001), where the offset depends on the interface's make-up, and all were calculated on (110). Barriers for electrons missed by 0.34 on average, their changes were no better than predicting none, and the gaps weren't scored.", "properties": {"barrier for holes": {"bar": "missed, with values 0.38 eV off on average against a bar of 0.34, though its error in a change is 0.17 where predicting no change has 0.49", "least_change_taken_as_resolved": "0.65 eV"}}, "failed": {"barrier for electrons": "an error in a change of 0.34 eV, against a bar of 0.17 and 0.33 for predicting no change"}}, "limits": "The atoms are at rest and the interfaces abrupt. Each layer is taken as coherent and uniform, whether or not it could be grown so. This method's gaps are mostly too small, by up to about 0.3 eV in cubic III–V compounds, 0.5 in cubic II–VI ones and 0.9 in ZnO, so it can close a narrow gap that is really open. Real interfaces between families mix and dope each other, which is left out. Against the centre of the top levels in cells of 256 atoms, in r²SCAN without spin–orbit coupling, an alloy's valence edge was mostly within 0.04 eV, but up to 0.12 too low in alloys of very unlike anions, whose highest, partly localised level lay up to 0.18 above it. The small cell also mixes the valleys, so the conduction edge can lie 0.3 eV above the cell's lowest level, and is then uncertain by about 0.1.", "definition": "A barrier is the step in energy that a carrier meets in passing from the first layer into the second, as the mean of the superlattice's two interfaces. For electrons it is the second layer's conduction edge less the first's, and for holes the first layer's valence edge less the second's.", "barriers_eV": {"HSE06": {"electrons": 0.756, "holes": -0.935}, "HSE06 with spin–orbit coupling": {"electrons": 0.756, "holes": -1.025}}, "alignment_as_calculated": "of type II, with electrons in the first layer and holes in the second, whose edges lie 0.55 eV apart (within the method's error of touching)", "first_layer": {"material": "Hg0.5Zn0.5S", "cell": "one special quasirandom structure of 32 atoms", "unstrained_a_by_Vegards_law_A": 5.64, "mean_strain_in_plane_percent": 0.2, "strain_along_growth_axis_percent": -0.59, "mean_tensile_stress_in_plane_GPa": 0.4, "mean_bond_lengths_A": {"Hg–S": 2.55, "Zn–S": 2.343}, "band_gap_eV": {"HSE06": 1.592, "HSE06 with spin–orbit coupling": 1.574}, "HSE06_valleys_above_conduction_edge_eV": {"Γ": [0.0], "L": [1.58, 1.61, 1.65, 1.64], "X": [2.54, 2.54, 2.47], "Δ": [2.6, 2.6, 2.47]}, "splitting_of_top_two_valence_bands_from_its_parents_under_this_strain_eV": 0.01, "small_cells_own_highest_level_above_the_valence_edge_eV": 0.052, "structure_before_relaxing": {"cell_A": [[7.992, 0.0, 0.0], [0.0, 11.302, 0.0], [0.0, 0.0, 7.967]], "symbols": ["Hg", "S", "Hg", "S", "Zn", "S", "Hg", "S", "Hg", "S", "Hg", "S", "Hg", "S", "Zn", "S", "Zn", "S", "Hg", "S", "Zn", "S", "Zn", "S", "Hg", "S", "Zn", "S", "Zn", "S", "Zn", "S"], "positions_A": [[0.0, 0.0, 0.996], [0.0, 1.413, 2.988], [1.998, 2.826, 2.988], [1.998, 4.238, 0.996], [0.0, 0.0, 4.979], [0.0, 1.413, 6.971], [1.998, 2.826, 6.971], [1.998, 4.238, 4.979], [0.0, 5.651, 0.996], [0.0, 7.064, 2.988], [1.998, 8.476, 2.988], [1.998, 9.889, 0.996], [0.0, 5.651, 4.979], [0.0, 7.064, 6.971], [1.998, 8.476, 6.971], [1.998, 9.889, 4.979], [3.996, 0.0, 0.996], [3.996, 1.413, 2.988], [5.994, 2.826, 2.988], [5.994, 4.238, 0.996], [3.996, 0.0, 4.979], [3.996, 1.413, 6.971], [5.994, 2.826, 6.971], [5.994, 4.238, 4.979], [3.996, 5.651, 0.996], [3.996, 7.064, 2.988], [5.994, 8.476, 2.988], [5.994, 9.889, 0.996], [3.996, 5.651, 4.979], [3.996, 7.064, 6.971], [5.994, 8.476, 6.971], [5.994, 9.889, 4.979]]}, "structure_after_relaxing": {"cell_A": [[7.992, 0.0, 0.0], [0.0, 11.302, 0.0], [0.0, 0.0, 7.929]], "symbols": ["Hg", "S", "Hg", "S", "Zn", "S", "Hg", "S", "Hg", "S", "Hg", "S", "Hg", "S", "Zn", "S", "Zn", "S", "Hg", "S", "Zn", "S", "Zn", "S", "Hg", "S", "Zn", "S", "Zn", "S", "Zn", "S"], "positions_A": [[-0.066, -0.092, 0.938], [0.0, 1.258, 3.098], [2.069, 2.736, 3.033], [1.998, 4.246, 0.994], [-0.043, -0.074, 4.989], [-0.133, 1.406, 6.791], [2.065, 2.69, 6.907], [2.131, 4.392, 4.973], [-0.061, 5.724, 0.926], [-0.124, 7.232, 2.975], [2.057, 8.549, 3.03], [2.126, 9.893, 0.857], [-0.059, 5.67, 4.998], [0.001, 7.379, 6.92], [2.03, 8.554, 6.89], [1.997, 10.046, 5.099], [4.034, -0.089, 0.948], [4.012, 1.099, 2.97], [5.947, 2.784, 3.03], [5.975, 4.095, 0.862], [4.037, -0.083, 4.992], [4.153, 1.247, 6.936], [5.956, 2.744, 6.907], [5.832, 4.243, 5.113], [4.029, 5.779, 0.928], [4.151, 7.084, 3.11], [5.966, 8.549, 3.024], [5.843, 9.74, 0.99], [4.023, 5.732, 5.003], [3.996, 7.245, 6.785], [5.965, 8.551, 6.889], [5.994, 9.898, 4.958]]}}, "second_layer": {"material": "GaAs", "cell": "four atoms", "unstrained_a_by_Vegards_law_A": 5.651, "mean_strain_in_plane_percent": 0.0, "strain_along_growth_axis_percent": -0.0, "mean_tensile_stress_in_plane_GPa": -0.0, "mean_bond_lengths_A": {"Ga–As": 2.447}, "band_gap_eV": {"HSE06": 1.412, "HSE06 with spin–orbit coupling": 1.304}, "HSE06_valleys_above_conduction_edge_eV": {"Γ": [-0.0], "L": [0.35, 0.35, 0.35, 0.35], "Δ": [0.62, 0.62, 0.62], "X": [0.65, 0.65, 0.65]}, "r2SCAN_splitting_of_top_two_valence_bands_eV": 0.0, "structure_before_relaxing": {"cell_A": [[3.996, 0.0, 0.0], [0.0, 5.651, 0.0], [0.0, 0.0, 3.996]], "symbols": ["Ga", "As", "Ga", "As"], "positions_A": [[0.0, 0.0, 0.999], [0.0, 1.413, 2.997], [1.998, 2.826, 2.997], [1.998, 4.238, 0.999]]}, "structure_after_relaxing": {"cell_A": [[3.996, 0.0, 0.0], [0.0, 5.651, 0.0], [0.0, 0.0, 3.996]], "symbols": ["Ga", "As", "Ga", "As"], "positions_A": [[0.0, 0.0, 0.999], [0.0, 1.413, 2.997], [1.998, 2.826, 2.997], [1.998, 4.238, 0.999]]}}, "superlattice_before_relaxing": {"cell_A": [[7.992, 0.0, 0.0], [0.0, 11.302, 0.0], [0.0, 0.0, 31.841]], "symbols": ["Hg", "S", "Hg", "S", "Zn", "S", "Hg", "S", "Hg", "S", "Hg", "S", "Hg", "S", "Zn", "S", "Zn", "S", "Hg", "S", "Zn", "S", "Zn", "S", "Hg", "S", "Zn", "S", "Zn", "S", "Zn", "S", "Hg", "S", "Hg", "S", "Zn", "S", "Hg", "S", "Hg", "S", "Hg", "S", "Hg", "S", "Zn", "S", "Zn", "S", "Hg", "S", "Zn", "S", "Zn", "S", "Hg", "S", "Zn", "S", "Zn", "S", "Zn", "S", "Ga", "As", "Ga", "As", "Ga", "As", "Ga", "As", "Ga", "As", "Ga", "As", "Ga", "As", "Ga", "As", "Ga", "As", "Ga", "As", "Ga", "As", "Ga", "As", "Ga", "As", "Ga", "As", "Ga", "As", "Ga", "As", "Ga", "As", "Ga", "As", "Ga", "As", "Ga", "As", "Ga", "As", "Ga", "As", "Ga", "As", "Ga", "As", "Ga", "As", "Ga", "As", "Ga", "As", "Ga", "As", "Ga", "As", "Ga", "As", "Ga", "As", "Ga", "As"], "positions_A": [[7.926, 11.21, 0.938], [0.0, 1.258, 3.098], [2.069, 2.736, 3.033], [1.998, 4.246, 0.994], [7.948, 11.228, 4.989], [7.859, 1.406, 6.791], [2.065, 2.69, 6.907], [2.131, 4.392, 4.973], [7.931, 5.724, 0.926], [7.867, 7.232, 2.975], [2.057, 8.549, 3.03], [2.126, 9.893, 0.857], [7.933, 5.67, 4.998], [0.001, 7.379, 6.92], [2.03, 8.554, 6.89], [1.997, 10.046, 5.099], [4.034, 11.213, 0.948], [4.012, 1.099, 2.97], [5.947, 2.784, 3.03], [5.975, 4.095, 0.862], [4.037, 11.219, 4.992], [4.153, 1.247, 6.936], [5.956, 2.744, 6.907], [5.832, 4.243, 5.113], [4.029, 5.779, 0.928], [4.151, 7.084, 3.11], [5.966, 8.549, 3.024], [5.843, 9.74, 0.99], [4.023, 5.732, 5.003], [3.996, 7.245, 6.785], [5.965, 8.551, 6.889], [5.994, 9.898, 4.958], [7.926, 11.21, 8.867], [0.0, 1.258, 11.027], [2.069, 2.736, 10.962], [1.998, 4.246, 8.923], [7.948, 11.228, 12.918], [7.859, 1.406, 14.72], [2.065, 2.69, 14.836], [2.131, 4.392, 12.902], [7.931, 5.724, 8.855], [7.867, 7.232, 10.904], [2.057, 8.549, 10.959], [2.126, 9.893, 8.786], [7.933, 5.67, 12.927], [0.001, 7.379, 14.849], [2.03, 8.554, 14.819], [1.997, 10.046, 13.028], [4.034, 11.213, 8.877], [4.012, 1.099, 10.899], [5.947, 2.784, 10.959], [5.975, 4.095, 8.79], [4.037, 11.219, 12.921], [4.153, 1.247, 14.865], [5.956, 2.744, 14.836], [5.832, 4.243, 13.042], [4.029, 5.779, 8.857], [4.151, 7.084, 11.039], [5.966, 8.549, 10.953], [5.843, 9.74, 8.919], [4.023, 5.732, 12.932], [3.996, 7.245, 14.714], [5.965, 8.551, 14.818], [5.994, 9.898, 12.887], [0.0, 0.0, 16.857], [0.0, 1.413, 18.855], [1.998, 2.826, 18.855], [1.998, 4.238, 16.857], [0.0, 0.0, 20.853], [0.0, 1.413, 22.851], [1.998, 2.826, 22.851], [1.998, 4.238, 20.853], [0.0, 0.0, 24.849], [0.0, 1.413, 26.847], [1.998, 2.826, 26.847], [1.998, 4.238, 24.849], [0.0, 0.0, 28.845], [0.0, 1.413, 30.842], [1.998, 2.826, 30.842], [1.998, 4.238, 28.845], [0.0, 5.651, 16.857], [0.0, 7.064, 18.855], [1.998, 8.476, 18.855], [1.998, 9.889, 16.857], [0.0, 5.651, 20.853], [0.0, 7.064, 22.851], [1.998, 8.476, 22.851], [1.998, 9.889, 20.853], [0.0, 5.651, 24.849], [0.0, 7.064, 26.847], [1.998, 8.476, 26.847], [1.998, 9.889, 24.849], [0.0, 5.651, 28.845], [0.0, 7.064, 30.842], [1.998, 8.476, 30.842], [1.998, 9.889, 28.845], [3.996, 0.0, 16.857], [3.996, 1.413, 18.855], [5.994, 2.826, 18.855], [5.994, 4.238, 16.857], [3.996, 0.0, 20.853], [3.996, 1.413, 22.851], [5.994, 2.826, 22.851], [5.994, 4.238, 20.853], [3.996, 0.0, 24.849], [3.996, 1.413, 26.847], [5.994, 2.826, 26.847], [5.994, 4.238, 24.849], [3.996, 0.0, 28.845], [3.996, 1.413, 30.842], [5.994, 2.826, 30.842], [5.994, 4.238, 28.845], [3.996, 5.651, 16.857], [3.996, 7.064, 18.855], [5.994, 8.476, 18.855], [5.994, 9.889, 16.857], [3.996, 5.651, 20.853], [3.996, 7.064, 22.851], [5.994, 8.476, 22.851], [5.994, 9.889, 20.853], [3.996, 5.651, 24.849], [3.996, 7.064, 26.847], [5.994, 8.476, 26.847], [5.994, 9.889, 24.849], [3.996, 5.651, 28.845], [3.996, 7.064, 30.842], [5.994, 8.476, 30.842], [5.994, 9.889, 28.845]]}, "superlattice_after_relaxing": {"cell_A": [[7.992, 0.0, 0.0], [0.0, 11.302, 0.0], [0.0, 0.0, 31.841]], "symbols": ["Hg", "S", "Hg", "S", "Zn", "S", "Hg", "S", "Hg", "S", "Hg", "S", "Hg", "S", "Zn", "S", "Zn", "S", "Hg", "S", "Zn", "S", "Zn", "S", "Hg", "S", "Zn", "S", "Zn", "S", "Zn", "S", "Hg", "S", "Hg", "S", "Zn", "S", "Hg", "S", "Hg", "S", "Hg", "S", "Hg", "S", "Zn", "S", "Zn", "S", "Hg", "S", "Zn", "S", "Zn", "S", "Hg", "S", "Zn", "S", "Zn", "S", "Zn", "S", "Ga", "As", "Ga", "As", "Ga", "As", "Ga", "As", "Ga", "As", "Ga", "As", "Ga", "As", "Ga", "As", "Ga", "As", "Ga", "As", "Ga", "As", "Ga", "As", "Ga", "As", "Ga", "As", "Ga", "As", "Ga", "As", "Ga", "As", "Ga", "As", "Ga", "As", "Ga", "As", "Ga", "As", "Ga", "As", "Ga", "As", "Ga", "As", "Ga", "As", "Ga", "As", "Ga", "As", "Ga", "As", "Ga", "As", "Ga", "As", "Ga", "As", "Ga", "As"], "positions_A": [[7.927, 11.347, 0.835], [0.005, 1.076, 3.185], [2.059, 2.553, 3.024], [2.003, 4.076, 0.973], [7.947, 11.049, 5.069], [7.856, 1.241, 6.857], [2.055, 2.548, 6.898], [2.132, 4.229, 4.957], [7.968, 5.695, 0.798], [7.855, 7.049, 2.997], [2.03, 8.351, 3.058], [2.096, 9.811, 0.909], [7.935, 5.508, 5.027], [0.002, 7.203, 6.961], [2.03, 8.384, 6.92], [1.996, 9.866, 5.13], [4.02, 11.16, 0.962], [4.01, 0.937, 3.044], [5.963, 2.585, 3.081], [5.989, 4.035, 0.979], [4.033, 11.044, 5.048], [4.144, 1.094, 6.972], [5.953, 2.586, 6.939], [5.831, 4.083, 5.146], [4.012, 5.747, 0.873], [4.145, 6.931, 3.158], [5.967, 8.382, 3.053], [5.884, 9.7, 1.049], [4.026, 5.574, 5.042], [3.992, 7.065, 6.844], [5.962, 8.37, 6.919], [5.991, 9.725, 4.997], [7.928, 11.062, 8.946], [0.004, 1.091, 11.117], [2.078, 2.559, 10.971], [1.987, 4.076, 8.94], [7.958, 11.069, 13.016], [7.874, 1.278, 14.83], [2.019, 2.801, 15.045], [2.145, 4.241, 12.875], [7.93, 5.57, 8.91], [7.862, 7.084, 10.957], [2.049, 8.4, 10.975], [2.122, 9.734, 8.81], [7.957, 5.502, 12.958], [-0.002, 7.151, 14.972], [2.021, 8.44, 14.933], [1.998, 9.857, 13.076], [4.032, 11.048, 8.898], [4.014, 0.924, 10.922], [5.948, 2.609, 10.962], [5.969, 3.944, 8.821], [4.03, 11.06, 12.948], [4.105, 1.235, 14.806], [5.965, 2.705, 14.908], [5.845, 4.097, 13.028], [4.008, 5.614, 8.937], [4.151, 6.948, 11.106], [5.964, 8.408, 10.964], [5.847, 9.584, 8.937], [4.028, 5.577, 12.985], [3.999, 7.055, 14.857], [5.973, 8.449, 14.875], [5.996, 9.736, 12.91], [-0.024, 0.04, 16.826], [-0.005, 1.552, 18.771], [1.997, 2.964, 18.869], [1.992, 4.459, 16.948], [0.003, 0.152, 20.787], [0.002, 1.558, 22.794], [2.0, 2.968, 22.854], [1.999, 4.374, 20.862], [-0.0, 0.146, 24.786], [0.0, 1.57, 26.772], [2.0, 2.978, 26.841], [1.999, 4.39, 24.84], [0.002, 0.153, 28.75], [0.004, 1.597, 30.696], [2.059, 2.895, 30.83], [2.009, 4.377, 28.86], [-0.053, 5.782, 16.871], [-0.009, 7.22, 18.841], [1.999, 8.63, 18.824], [1.999, 9.975, 16.803], [0.0, 5.787, 20.819], [0.001, 7.215, 22.805], [2.0, 8.627, 22.817], [2.0, 10.038, 20.822], [-0.001, 5.798, 24.793], [0.001, 7.204, 26.788], [1.997, 8.622, 26.815], [1.998, 10.037, 24.818], [0.003, 5.792, 28.778], [0.011, 7.289, 30.694], [2.026, 8.636, 30.769], [2.008, 10.067, 28.794], [4.012, 0.039, 16.83], [4.001, 1.557, 18.772], [5.995, 2.985, 18.813], [5.998, 4.304, 16.761], [3.994, 0.155, 20.794], [3.996, 1.555, 22.811], [5.993, 2.967, 22.824], [5.993, 4.376, 20.826], [3.999, 0.146, 24.814], [3.999, 1.571, 26.812], [5.995, 2.982, 26.832], [5.995, 4.385, 24.821], [3.999, 0.186, 28.823], [4.005, 1.431, 30.914], [5.945, 2.89, 30.816], [5.987, 4.382, 28.853], [4.045, 5.762, 16.837], [4.004, 7.215, 18.809], [5.992, 8.634, 18.851], [5.986, 9.931, 16.802], [3.996, 5.789, 20.801], [3.997, 7.212, 22.793], [5.993, 8.628, 22.828], [5.993, 10.049, 20.837], [3.999, 5.798, 24.785], [3.998, 7.215, 26.773], [5.997, 8.624, 26.842], [5.996, 10.033, 24.836], [3.998, 5.791, 28.745], [4.0, 7.242, 30.687], [5.983, 8.62, 30.818], [5.989, 10.065, 28.836]]}, "run_times": ["r²SCAN+rVV10 relaxation of a strained layer in VASP, 2 runs (4 to 32 atoms): 31 to 2,337 s each on 16 vCPUs (AMD EPYC).", "r²SCAN and HSE06 levels of a strained layer in VASP, 2 runs (4 to 32 atoms): 118 to 1,295 s each on 16 vCPUs (AMD EPYC).", "r²SCAN levels of a strained layer, without and with spin–orbit coupling, in VASP, 2 runs (4 to 32 atoms): 30 to 445 s each on 16 vCPUs (AMD EPYC).", "r²SCAN relaxation of the superlattice in VASP (128 atoms): 3,693 s on 60 vCPUs (Intel Xeon)."]}